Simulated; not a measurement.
{"formula": "IrCu5", "space_group": "C2/m", "property": "magnetic moments under pressure", "method": {"name": "r²SCAN, from cells of slightly less and more volume with the shape and atoms relaxed, at 0 K", "program": "dft", "known_error": "In our tests of r²SCAN on three strongly magnetic metals, the net moment's fall with pressure was within 12% of the measured one in two of them, but three times too small in YFe₂, and in 29 crystals whose d ln m/d ln V was 1 or more, another meta-GGA found no magnetic order in half, and typically differed by a factor of two in the rest."}, "notes": ["The values leave out spin–orbit coupling.", "The remaining notes are on the crystal's structure and ground state.", "The magnetic orders were compared without spin–orbit coupling, which is strong on Ir, and can change which is lowest."], "caution": "The crystal's structure or ground state is in some doubt; see the notes after the results.", "structure": {"cell": {"a": 11.057, "b": 2.59, "c": 5.194, "beta": 103.55}, "sites": [["Ir", "2a", 0, 0, 0], ["Cu", "2c", 0, 0, 0.5], ["Cu", "4i", 0.3309, 0, 0.6616], ["Cu", "4i", 0.3309, 0, 0.171]], "relaxed_in": "r²SCAN", "starting_structure": "a calculated one from the Alexandria database"}, "values": {"log_moment_slope_with_log_volume": 3.74, "hydrostatic_bulk_modulus_GPa": 188}, "ground_state": {"method": "r²SCAN", "program": "dft", "energy_above_hull_meV_per_atom": 51, "magnetic_order": "ferromagnetic", "kind_of_order_is_decided_in_this_method": false}, "notes_on_the_results": {"notes": ["With 2% less and more volume (steps of 0.02 in ln V), and the shape and atoms relaxed, in the same magnetic order, the pressure changes by +3.95 and −3.56 GPa, which is a bulk modulus of 188 GPa. Each 1% of volume changes a by 0.45%, b by 0.26% and c by 0.29%, and the angles too.", "The integral of the spin density's size, which is 0.08 μB per atom, changes by −7.32% when squeezed and by +7.66% when stretched, so d ln m/d ln V is 3.74. The net moment changes by −0.027 and +0.028 μB per formula unit.", "The remaining notes are on the crystal's structure and ground state.", "The magnetic order is undecided, since the lowest states are too close to rank with confidence. DFT often gives a metal weak moments that the real one lacks, so this one's may not be real.", "Spin–orbit coupling takes the ground state's largest spin moment from 0.36 to 0.21 μB."]}, "run_times": {"this_property": ["r²SCAN relaxation in a fixed cell, 9 runs (6 atoms, 1,280 k-points, spin-polarised): from 15 s (1 step) to 30 s (3 steps) on 16 vCPUs (AMD EPYC), summing to 3.1 min."]}}